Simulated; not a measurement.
{"formula": "ThFe2Al10", "space_group": "Cmcm", "property": "surface energy and work function", "of": {"face": "(1 1 0)", "terminations": ["half a plane of Al, with Al at 0.20 Å beneath it as cut", "half a plane of Al, with 3 Al at 1.01 Å beneath it as cut"]}, "method": {"name": "r²SCAN on a slab", "program": "dft", "known_error": "In our r²SCAN tests on four faces of Fe and Ni, work functions were 0.25 to 1.0 eV too low, and Fe's mean surface energy matched measurement; other magnets' are untested."}, "notes": ["The slab was started in the crystal's magnetic order, and no other was tried at the face.", "The surface stress is rough: in our test on one face of a metal, it went from 0.8 to 1.9 N/m with the mesh and the thickness.", "The moments are sizes, for each element's outermost atoms, however deep those lie. Each is within a sphere whose radius is about 0.4 of its atom's shortest bond, so a change in that bond at the face changes the value by that alone.", "The cut leaves half of one plane on each side, and a face that ends in a whole plane can have very different values.", "The cut breaks 34.5 Al–Al (2.58 to 3.01 Å), 9.9 Fe–Al (2.56 to 2.62 Å), 6.6 Th–Al (3.13 to 3.60 Å) and 3.3 Th–Fe (3.41 Å) bonds per nm², for the two new faces together.", "The slab's two sides differ, so its energy and stress are their means, and any pair of numbers is in the order of the terminations.", "The slab is bare and stoichiometric. A learned potential (PET-OMat) chose its cut and starting positions, from which r²SCAN relaxed it, with its middle held. A reconstruction may have been missed, and no other thickness was tried.", "The values leave out spin–orbit coupling.", "The remaining notes are on the crystal's structure and ground state.", "r²SCAN can give a metal moments that are too large, or that the real one lacks, and can choose the wrong order."], "values": {"mean_surface_energy_J_per_m2": 1.55, "work_function_eV": [4.33, 4.37], "mean_tensile_surface_stress_averaged_over_directions_N_per_m": 1.3, "outer_atoms_move_out_from_slab_middle_A": [{"Al": 0.01}, {"Al": 0.04}], "moment_within_spheres_of_topmost_atoms_μB": [{"Fe": 2.17}, {"Fe": 1.89}], "their_moment_within_spheres_in_the_crystal_μB": [{"Fe": 1.03}, {"Fe": 1.03}]}, "structure": {"cell": {"a": 8.911, "b": 10.208, "c": 8.983}, "sites": [["Th", "4c", 0, 0.125, 0.25], ["Fe", "8d", 0.25, 0.25, 0], ["Al", "8e", 0.2283, 0, 0], ["Al", "8f", 0, 0.162, 0.5996], ["Al", "8f", 0, 0.3771, 0.0506], ["Al", "8g", 0.1484, 0.6291, 0.25], ["Al", "8g", 0.2303, 0.3628, 0.25]], "relaxed_in": "r²SCAN", "starting_structure": "a calculated one from the Materials Project", "slab": {"atoms": 52, "thickness_A": 13.4, "surface_cell": {"a": 6.78, "b": 8.98, "gamma": 90.0}}}, "ground_state": {"method": "r²SCAN", "program": "dft", "energy_above_hull_meV_per_atom": 0, "magnetic_order": "antiferromagnetic"}, "notes_on_the_results": {"notes": ["Another cut of this face gives 1.53 J/m², as the mean of its two sides."]}, "run_times": {"this_property": ["The learned potential PET-OMat, first guess at the structure, which DFT may not use (26 atoms): 8 s on 4 vCPUs (AMD EPYC).", "The learned potential PET-OMat, screening and relaxations of candidate slabs, 5 runs: from 33 s (at most 96 atoms, 1 face) to 2.0 min (at most 96 atoms, 8 faces) on 16 vCPUs, summing to 5.6 min.", "r²SCAN relaxation in a fixed cell, 5 runs (52 atoms, spin-polarised, cell with vacuum): from 3.5 min (36 k-points, 5 steps) to 11 min (24 k-points, 5 steps) on 16 vCPUs, summing to 27 min.", "r²SCAN single point, 8 runs (spin-polarised): from 2.0 min (26 atoms, 8×8×8 k-mesh) to 4.5 min (52 atoms, 40 k-points, cell with vacuum) on 16 vCPUs, summing to 26 min.", "Together these used 16 vCPU-hours.", "These runs were for 5 cuts of its faces together."]}}